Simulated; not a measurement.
{"formula": "CoVSe2", "space_group": "P-4m2", "property": "magnetic ground state among collinear orders", "method": {"name": "r²SCAN+rVV10", "program": "dft", "known_error": "On metals of V to Ni other than oxides and halides in our tests, it told rightly whether a magnet has a net moment or is an antiferromagnet in 82 of 96, made strong magnets' net moments 14% too large on average, and gave moments to 13 of 22 that have no magnetic order. Its competing phases and elements may have used one too. Put on one zero, their energies agreed within 0.13 meV per atom in nine of ten, but about one magnetic run in fifty ended in another state."}, "notes": ["The moments are spins alone, and a site's is that within a sphere whose radius is about 0.4 of its atom's shortest bond.", "The polarisation is averaged over about 0.1 eV, and is negative since it favours the spin of the negative moments.", "Without a U, r²SCAN+rVV10 can turn an insulating sulfide or selenide with moments into a metal, as r²SCAN did GaV₄S₈ in our tests, though most such metals had no gap in HSE06 either.", "r²SCAN+rVV10 can give a metal moments that are too large, or that the real one lacks, and can choose the wrong order.", "r²SCAN puts the magnetic metals Cr, Fe and Co too low in energy beside many of their compounds, so this crystal's energy above the hull may be too high."], "caution": "Some of these results are doubtful; see the notes after them.", "structure": {"cell": {"a": 3.738, "c": 5.821}, "sites": [["Co", "1a", 0, 0, 0], ["V", "1b", 0.5, 0.5, 0], ["Se", "2g", 0, 0.5, 0.2646]], "relaxed_in": "r²SCAN+rVV10", "starting_structure": "a calculated one from the Alexandria database"}, "values": {"magnetic_order": "ferrimagnetic", "kind_of_order_is_decided_in_this_method": false, "net_moment_μB_per_formula_unit": 0.0, "site_moments_μB": {"Co": 1.73, "V": -1.55, "Se": 0.08}, "spin_polarisation_at_fermi_level_percent": -100, "whole_band_gap_of_the_insulating_spin_eV": 1.07, "list_of_orders": [{"order": "spins opposed in all of the Co–V pairs at 2.64 Å, none of the Co–Co pairs at 3.74 Å and all at 5.82 Å", "energy_meV_per_magnetic_atom": -156}, {"order": "the ground state's order (spins opposed in all of the Co–V pairs at 2.64 Å, none of the Co–Co pairs at 3.74 Å and none at 5.82 Å)", "energy_meV_per_magnetic_atom": -154}, {"order": "spins opposed in none of the Co–V pairs at 2.64 Å, none of the Co–Co pairs at 3.74 Å and all at 5.82 Å (1.4 μB on Co and 0.9 μB on V)", "energy_meV_per_magnetic_atom": -0.4}, {"order": "parallel spins (1.4 μB on Co and 0.8 μB on V)", "energy_meV_per_magnetic_atom": 0}]}, "ground_state": {"method": "r²SCAN+rVV10", "program": "dft", "energy_above_hull_meV_per_atom": 134}, "notes_on_the_results": {"notes": ["Another order lies about as low in the rougher runs, and the net moment is small, so the kind of order isn't decided.", "By their coarse meshes of k-points, the list's energies can be several meV off.", "Spins are opposed in all of the Co–V pairs at 2.64 Å and in none of the Co–Co pairs at 3.74 Å.", "This is the lowest state found from 29 collinear starts. The list's distances and energies, per Co or V atom, are from rougher runs with fewer k-points, on one structure close to the final one. With the two compared states relaxed and with the full k-points, this state lies 140 meV per Co or V atom below parallel spins. The order that is lowest in the list ends 0.3 meV per Co or V atom above this one. The list leaves out further states, from +10.8 up.", "It is a half-metal, with its gap in the spin of the positive moments."]}}